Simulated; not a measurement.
{"formula": "NaAl(CO3)(OH)2", "space_group": "Imma", "property": "Seebeck coefficient against doping and temperature", "of": {"carriers": "electrons"}, "method": {"name": "Boltzmann equation at a constant relaxation time, on r²SCAN's bands with spin–orbit coupling", "program": "The DFT code and BoltzTraP2 26.3.1", "known_error": "In our only tests with gaps over 1 eV in r²SCAN, on three oxides and TiCoSb, whose gaps reach 2.2 eV, it fell short of all 14 measured coefficients, typically by a third."}, "notes": ["BoltzTraP2 interpolated the bands from 84 k-points that symmetry leaves distinct, and misses further points near the edges by about 2 meV.", "Each mass is that of one parabolic band with as many electrons and the same conductivity or Seebeck coefficient.", "The values without an axis are for grains of all orientations side by side.", "While one sign of carrier conducts, the coefficient depends on how the relaxation time changes with energy, and not on its length. The second set of values has scattering in proportion to the density of states, which in doped crystals missed measurements by more, nearly always falling short, and sometimes had the wrong sign.", "Doping only moves the Fermi level in the static crystal's bands, which is crude at 10²¹ per cm³. Phonon drag and polarons are left out, and whether the crystal can be so doped or so heated isn't calculated.", "The remaining notes are on the crystal's structure and ground state.", "The gap in r²SCAN is typically 20 to 30% too narrow, by our tests."], "structure": {"cell": {"a": 5.577, "b": 6.731, "c": 10.38}, "sites": [["Na", "4a", 0, 0, 0], ["Al", "4c", 0.25, 0.25, 0.25], ["H", "8h", 0, 0.0502, 0.72], ["C", "4e", 0, 0.25, 0.4983], ["O", "4e", 0, 0.25, 0.6192], ["O", "8h", 0, 0.0677, 0.2246], ["O", "8i", 0.2018, 0.25, 0.4352]], "relaxed_in": "r²SCAN", "starting_structure": "a calculated one from the Materials Project"}, "values": {"net_doping_per_cm3": [1e+18, 1e+19, 1e+20, 1e+21], "seebeck_coefficient_microvolt_per_K": {"300 K": [-420, -228, -81, -37], "600 K": [-524, -329, -160, -68], "900 K": [-602, -406, -225, -97]}, "seebeck_coefficient_with_scattering_by_density_of_states_microvolt_per_K": {"300 K": [-369, -182, -46, 0], "600 K": [-456, -261, -83, 18], "900 K": [-512, -315, -127, 11]}, "seebeck_coefficient_by_axis_microvolt_per_K": {"a": {"300 K": [-420, -229, -80, -40], "600 K": [-524, -329, -160, -72], "900 K": [-603, -407, -226, -100]}, "b": {"300 K": [-421, -229, -79, -38], "600 K": [-521, -326, -155, -72], "900 K": [-599, -402, -222, -101]}, "c": {"300 K": [-418, -227, -85, -33], "600 K": [-528, -333, -166, -60], "900 K": [-606, -409, -227, -90]}}, "conductivity_over_relaxation_time_1e18_per_ohm_m_s": {"300 K": [0.049, 0.49, 4.7, 29], "600 K": [0.046, 0.46, 4.3, 26], "900 K": [0.038, 0.38, 3.5, 22]}, "conductivity_over_relaxation_time_by_axis_1e18_per_ohm_m_s": {"a": {"300 K": [0.048, 0.47, 4.6, 28], "600 K": [0.045, 0.44, 4.1, 26], "900 K": [0.037, 0.37, 3.4, 22]}, "b": {"300 K": [0.052, 0.52, 4.9, 27], "600 K": [0.048, 0.48, 4.4, 25], "900 K": [0.04, 0.39, 3.6, 22]}, "c": {"300 K": [0.048, 0.47, 4.5, 32], "600 K": [0.045, 0.45, 4.3, 27], "900 K": [0.038, 0.38, 3.6, 23]}}, "fermi_level_above_the_conduction_band_bottom_eV": {"300 K": [-0.06, 0.01, 0.13, 0.36], "600 K": [-0.18, -0.06, 0.1, 0.34], "900 K": [-0.34, -0.15, 0.04, 0.31]}, "conductivity_mass_in_electron_masses": {"300 K": [0.58, 0.58, 0.6, 0.97], "600 K": [0.62, 0.62, 0.66, 1.1], "900 K": [0.73, 0.74, 0.8, 1.3]}, "seebeck_mass_in_electron_masses": {"300 K": [0.56, 0.57, 0.61, 1.2], "600 K": [0.63, 0.64, 0.72, 1.2], "900 K": [0.78, 0.78, 0.85, 1.2]}, "highest_power_factor_over_relaxation_time_1e10_W_per_m_K2_s": {"300 K": 5.3, "600 K": 14, "900 K": 24}, "doping_at_that_power_factor_per_cm3": {"300 K": 6e+20, "600 K": 5e+20, "900 K": 5e+20}, "seebeck_coefficient_at_that_power_factor_microvolt_per_K": {"300 K": -52, "600 K": -96, "900 K": -133}, "with_a_coefficient_of_at_least_100_microvolt_per_K": {"highest_power_factor_over_relaxation_time_1e10_W_per_m_K2_s": {"300 K": 3.2, "600 K": 14}, "doping_at_that_power_factor_per_cm3": {"300 K": 5e+19, "600 K": 4e+20}, "seebeck_coefficient_at_that_power_factor_microvolt_per_K": {"300 K": -120, "600 K": -101}}, "gap_of_these_bands_eV": 5.81}, "ground_state": {"method": "r²SCAN", "program": "dft", "energy_above_hull_meV_per_atom": 0, "magnetic_order": "none"}, "notes_on_the_results": {"notes": ["The bands have a gap of 5.81 eV, against a gap of 5.81 eV without spin–orbit coupling.", "Within 0.3 eV of their bottom, the conduction bands have minima at Γ (one valley) and at the zone-boundary point k = (0, 0, 1) (one valley, 0.24 eV higher). Here k is in the reciprocal axes of the conventional cell. Valleys with a barrier of under 15 meV between them count as one.", "The highest power factor is sought among the dopings of 10¹⁷ to 10²¹ per cm³ that give the coefficient the carriers' own sign, and leave the Fermi level within 0.5 eV of the gap. At 300 and 600 K its coefficient is under 100 μV/K in size, so the carriers' own conduction of heat would leave a poor thermoelectric.", "The remaining notes are on the crystal's structure and ground state.", "The crystal's relaxation began in space group Ima2 with 20 atoms in the primitive cell, and ended within 0.03 Å of the higher symmetry of space group Imma."]}, "run_times": {"this_property": ["r²SCAN+SOC single point with band energies, 3 runs (20 atoms, 48 k-points): from 17 s (bands at 9 k-points) to 23 s (bands at 48 k-points) on 16 vCPUs (Intel Xeon), summing to 62 s.", "BoltzTraP2, band interpolation and Boltzmann transport (20 atoms, 9 bands, 84 irreducible k-points): 6 s on 4 vCPUs (AMD EPYC).", "BoltzTraP2, band interpolation and search for valleys (20 atoms, 9 bands, 84 irreducible k-points): 3 s on 4 vCPUs (AMD EPYC).", "Together these used 17 vCPU-minutes."]}}